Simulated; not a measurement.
{"formula": "RuGe", "space_group": "P2_13", "property": "band gap under pressure", "method": {"name": "r²SCAN, from cells of slightly less and more volume with the shape and atoms relaxed, at 0 K", "program": "dft", "known_error": "In our tests of r²SCAN on nine mostly stiff crystals without moments, the gap's dE/d ln V was on average 1.0 eV from the measured one and its dE/dP 7 meV per GPa, though a soft crystal's error per GPa can be many times that."}, "notes": ["The remaining notes are on the crystal's structure and ground state.", "In an intermetallic compound, boride, carbide or silicide of a transition metal, the gap in r²SCAN can be too wide as well as too narrow."], "caution": "Some of these results are doubtful; see the notes after them.", "values": {"gap_slope_with_pressure_meV_per_GPa": 2.7, "gap_slope_with_log_volume_eV": -0.5, "least_direct_gap_slope_with_log_volume_eV": -1.02, "hydrostatic_bulk_modulus_GPa": 186}, "structure": {"cell": {"a": 4.854}, "sites": [["Ru", "4a", 0.3727, 0.3727, 0.3727], ["Ge", "4a", 0.6639, 0.6639, 0.6639]], "relaxed_in": "r²SCAN", "starting_structure": "a calculated one from the Materials Project"}, "ground_state": {"method": "r²SCAN", "program": "dft", "energy_above_hull_meV_per_atom": 7, "band_gap_eV": 0.18, "magnetic_order": "none"}, "notes_on_the_results": {"notes": ["With 1% less and more volume (steps of 0.01 in ln V), and the shape and atoms relaxed, the pressure changes by +1.92 and −1.81 GPa, which is a bulk modulus of 186 GPa.", "The r²SCAN gap changes by +5 meV when squeezed and by −5 meV when stretched, so dE/d ln V is −0.50 eV and dE/dP is 2.7 meV per GPa.", "The least direct gap changes by +10 meV when squeezed and by −10 meV when stretched, so its dE/d ln V is −1.02 eV and its dE/dP is 5.5 meV per GPa.", "A slope of under 1 eV in the volume is within the method's error, so even its sign is unsure.", "The remaining notes are on the crystal's structure and ground state.", "Learned potentials relaxed some other structures of this formula and put them higher, and DFT didn't calculate them, so one may still be lower."]}, "run_times": {"this_property": ["r²SCAN relaxation in a fixed cell, 3 runs (8 atoms, 432 k-points): from 19 s (2 steps) to 28 s (3 steps) on 4 vCPUs (AMD EPYC), summing to 73 s.", "r²SCAN single point with band energies, 3 runs (8 atoms, 250 k-points, bands at 73 k-points): 15 s each on 4 vCPUs (AMD EPYC), summing to 45 s.", "Together these used 7.9 vCPU-minutes."]}}